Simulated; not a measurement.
{"formula": "K3LiIrO4", "space_group": "C2/c", "property": "electronic permittivity and Born charges", "method": {"name": "HSE06 perturbation theory, with the ions held, on the structure from r²SCAN, in its magnetic order", "program": "dft", "known_error": "In our tests of HSE06 on 15 magnetic insulators, beside four in which it gave no value or didn't finish, the electronic permittivity was typically 6% from the measured one, and no crystal's mean error was much over 10%, except in two compounds of Eu, whose values were 20 and 51% too high, but no tested crystal had a moment on a 4d or 5d metal."}, "notes": ["The indices and the reflectance, at normal incidence, hold well below the gap and above the vibrations, and the polarisability is by Clausius and Mossotti's relation. A single permittivity is a mean over directions, and the single index and the reflectance follow from the mean electronic permittivity. The principal indices are listed lowest first, and the birefringence is their spread.", "Tensors have x along a and y in the plane of a and b, and a Born tensor is that of the atom at its site's listed position, with a row for each direction of the field. An element's sites are numbered in the structure's order.", "The structure's stability wasn't tested in HSE06.", "The values leave out spin–orbit coupling.", "The remaining notes are on the crystal's structure and ground state.", "With spin–orbit coupling a gap in r²SCAN is usually too narrow, so it needn't be nearer the real one than the gap without.", "The magnetic orders were compared without spin–orbit coupling, which is strong on Ir, and can change which is lowest.", "r²SCAN can choose the wrong magnetic order, or give one to a crystal that really has none."], "caution": "Some of these results are doubtful; see the notes after them.", "values": {"electronic_permittivity": 3.24, "refractive_index": 1.8, "principal_refractive_indices": [1.731, 1.755, 1.906], "birefringence": 0.175, "reflectance_below_the_gap": 0.082, "electronic_polarisability_Å3_per_formula_unit": 15.0, "electronic_permittivity_tensor": [[3.55, 0, 0.2], [0, 3.0, 0], [0.2, 0, 3.17]], "born_charges_e": [{"site": "K1", "mean": 1.33, "tensor": [[1.36, 0, -0.06], [0, 1.33, 0], [0.16, 0, 1.31]]}, {"site": "K2", "mean": 1.2, "tensor": [[1.14, 0.08, -0.13], [0.05, 1.27, 0.13], [-0.24, -0.03, 1.2]]}, {"site": "Li", "mean": 0.82, "tensor": [[1.31, 0, 0.59], [0, 0.39, 0], [0.58, 0, 0.76]]}, {"site": "Ir", "mean": 2.64, "tensor": [[4.2, -0.78, 0.87], [-0.78, 1.59, 2.29], [0.95, 2.27, 2.14]]}, {"site": "O1", "mean": -1.81, "tensor": [[-3.07, 0.7, 0.04], [0.7, -1.27, -0.18], [0.02, -0.22, -1.09]]}, {"site": "O2", "mean": -1.79, "tensor": [[-1.5, -0.28, -0.62], [-0.31, -1.65, -0.98], [-0.62, -0.94, -2.21]]}]}, "structure": {"cell": {"a": 10.671, "b": 9.657, "c": 5.876, "beta": 104.23}, "sites": [["K", "4e", 0, 0.0953, 0.25], ["K", "8f", 0.1545, 0.4111, 0.4751], ["Li", "4e", 0, 0.7691, 0.25], ["Ir", "4c", 0.25, 0.25, 0], ["O", "8f", 0.0886, 0.3237, 0.0296], ["O", "8f", 0.1575, 0.1381, 0.7436]], "relaxed_in": "r²SCAN", "starting_structure": "a calculated one from the Materials Project"}, "ground_state": {"method": "r²SCAN", "program": "dft", "energy_above_hull_meV_per_atom": 0, "magnetic_order": "antiferromagnetic"}, "notes_on_the_results": {"notes": ["Where the gap without exact exchange is narrow or closed, as it is here, HSE06's electronic permittivity can be far off.", "The remaining notes are on the crystal's structure and ground state.", "The ground state's band edges weren't searched for again with spin–orbit coupling, so its gap with that may be too wide.", "Without a U, the gap in r²SCAN of a compound with moments on an open d shell can be several times too narrow."]}, "run_times": {"this_property": ["HSE06 single point (36 atoms, 16 k-points, spin-polarised): 70 s on 16 vCPUs (AMD EPYC).", "HSE06 DFPT permittivity and Born charges with their ground state (36 atoms, 16 k-points, further k-points of its own for the field's response, spin-polarised): 11 min on 32 vCPUs (AMD EPYC).", "Together these used 6.2 vCPU-hours."]}}